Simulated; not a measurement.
{"material": "amorphous SiO₂/largely crystalline HfO₂ with an oxide layer of 75% Y and 25% B", "family": "dipole layers between amorphous silica and largely crystalline hafnia", "design": {"dopant": "Y", "codopant": "B", "share": 25}, "added_cations_1e14_per_cm2": {"B": 1.81, "Y": 5.44}, "method": "Learned potentials made this structure. NEP89 quenched the two films, and PET-MAD relaxed them, and then, with every mass set to 25 u, melted the middle of the stack at 5000 K, held it at 3200 K for 4.5 ps, cooled it to 1400 K in 9 ps and then to 100 K, and relaxed it. r²SCAN at 500 eV (PAW, Γ point, dipole correction) then relaxed it for up to 12 steps, towards 0.12 eV/Å. Atoms tagged 0 stayed where the potentials put them, and those tagged 2 moved as one body. The undoped stacks' and crystalline oxides' values were calculated beforehand in the DFT code, with the same PAW files. A threshold shift is the vacuum step of a blank, which is the same stack with a layer of HfO₂, less this stack's.", "check_against_measurements": "This method missed its check: for six elements, differences between mean shifts were 0.32 V off, where 0.25 was allowed and predicting no change gives 0.44. That supports a large change's direction, and not its size. The other quantities are unchecked. No measured shift was compared for B. Measured with Y alone, in other stacks: −0.14 V for 0.1 nm of its oxide, and −0.22 V for 0.7 nm (Zheng et al., IEEE Transactions on Electron Devices, 2022).", "limits": "There is no silicon channel, gate metal or fixed charge, and the layer was put at the interface by hand. The potentials have no explicit long-range electrostatics. PET-MAD's energies favour large dipoles more than r²SCAN's do, so it probably exaggerates differences between layers. The slab's free faces can set its gap. The melt's height is fixed by an assumed volume for each oxide, which the added thickness mostly repeats.", "note": "This is one small glass. Its step scatters from glass to glass by 0.6 to 1.2 V, depending on the layer, so only the mean of many is a prediction. A state's shares are as the DFT code divides it among the atoms, and another division would give other shares.", "zero_of_the_shifts": "The blank only adds HfO₂ to HfO₂, which should shift nothing, yet its vacuum step lies 0.26 ± 0.05 V from that of the stack with no layer, for an unknown cause. So the zero of these shifts is unsure by about that much, and those from the blank were mostly more negative than the measured ones.", "threshold_shift_of_all_cells_V": {"mean": -0.289, "standard_error": 0.069, "cells": 127, "mean_from_the_stack_with_no_layer": -0.021}, "r2SCAN": {"vacuum_step_hafnia_less_silica_eV": -1.217, "slab_gap_eV": 4.106, "highest_filled_state_shares": {"Si": 0.01, "O": 0.96, "Hf": 0.02, "Y": 0.01, "B": 0.0}, "lowest_empty_state_shares": {"Si": 0.0, "O": 0.39, "Hf": 0.61, "Y": 0.0, "B": 0.0}, "threshold_shift_V": -0.05, "largest_force_left_eV_per_angstrom": 1.716, "dopants": {"B": {"effective_coordination_number": 2.97, "oxygen_bond_angstrom": 1.374, "share_of_its_oxygens_on_Si": 0.0, "share_of_its_oxygens_on_Hf": 0.83}, "Y": {"effective_coordination_number": 6.08, "oxygen_bond_angstrom": 2.292, "share_of_its_oxygens_on_Si": 0.32, "share_of_its_oxygens_on_Hf": 0.75}}, "Si_O_Si_bridges": 43, "oxygens_on_one_Si": 10, "O_O_bonds": 0}, "structure_from_the_learned_potentials": {"cell_angstrom": [10.5, 10.5, 29.0], "elements": "Si O Si O O O O O O Si O O Si O O O Si O O O Si O O O Si O O O O O Si O Si Si Si Si Si Si O O O O O Si Si O O O Si O O Si O Si Si O O Si O Si O O O O Si O O O O O Si O O O O Hf O O O O Hf O O Hf O Hf Hf O O O O O Hf O Hf O Hf O Hf Hf Hf O Hf O Hf O Hf O Hf O O Hf O O Hf O Hf O O O O O O Hf Hf Hf Hf O O O O Hf O O O O O O O O O Hf O O Y O Y B Y O O O O Y Y O O Y O O B O O O", "tags": "11010110011110111000000011111010111100011100100100101001100110111001000112222112122212121111211211121212221122211211221112111221122222221111221211111111111111111111", "positions_angstrom": [[9.078, 1.613, 11.304], [5.299, 0.037, 11.424], [9.562, 9.841, 6.47], [0.359, 8.192, 11.123], [8.583, 8.67, 5.862], [0.266, 5.379, 10.745], [9.98, 2.929, 11.654], [3.155, 3.699, 8.025], [9.185, 4.072, 5.765], [3.013, 3.031, 12.977], [3.693, 0.669, 9.604], [2.393, 7.176, 18.111], [8.107, 8.231, 9.559], [2.905, 9.26, 7.757], [1.27, 10.265, 9.607], [5.8, 2.507, 10.219], [2.795, 9.822, 9.287], [1.441, 1.63, 7.46], [7.373, 2.01, 5.944], [2.531, 6.176, 7.475], [7.741, 3.559, 6.396], [5.068, 5.57, 7.754], [2.299, 7.861, 5.534], [6.284, 1.317, 8.216], [2.594, 1.094, 15.232], [1.297, 3.075, 9.774], [9.43, 9.107, 9.246], [3.863, 2.313, 11.794], [8.676, 10.226, 14.313], [8.574, 0.166, 7.486], [5.967, 9.036, 11.576], [7.752, 3.458, 8.052], [3.673, 7.193, 10.886], [7.039, 2.402, 9.142], [4.682, 1.373, 10.739], [7.767, 1.053, 13.925], [7.122, 0.737, 6.959], [2.515, 6.272, 5.857], [0.587, 4.054, 7.48], [3.144, 6.985, 12.423], [6.133, 8.75, 13.138], [3.519, 5.862, 9.863], [2.121, 0.061, 5.556], [1.067, 1.28, 5.892], [10.054, 6.758, 11.288], [4.037, 5.784, 5.38], [10.129, 0.573, 5.557], [9.112, 3.754, 17.108], [3.575, 5.255, 8.309], [0.416, 9.106, 6.981], [7.891, 1.469, 12.381], [7.108, 8.424, 6.56], [10.03, 6.617, 12.907], [5.492, 5.781, 6.194], [1.964, 9.177, 6.431], [7.287, 9.121, 10.626], [5.221, 7.713, 10.934], [1.657, 3.068, 8.197], [7.347, 8.009, 8.12], [0.693, 3.843, 11.064], [8.672, 6.915, 10.392], [6.373, 9.893, 6.401], [3.002, 8.521, 10.211], [1.807, 3.942, 12.258], [0.023, 9.58, 10.329], [0.985, 2.749, 5.182], [1.237, 5.369, 5.309], [8.362, 1.883, 9.897], [6.233, 7.219, 5.928], [6.572, 4.59, 5.868], [0.334, 4.105, 5.88], [9.698, 9.175, 16.543], [8.725, 2.178, 14.738], [2.35, 8.089, 21.997], [0.587, 3.156, 23.812], [4.099, 6.976, 22.284], [5.844, 5.569, 21.798], [1.07, 1.099, 15.908], [4.094, 1.486, 20.203], [7.603, 0.349, 23.749], [5.644, 0.118, 19.738], [4.095, 3.16, 23.81], [0.593, 0.347, 23.755], [4.093, 1.725, 22.286], [7.546, 1.159, 19.98], [0.599, 6.973, 22.29], [9.521, 0.175, 19.645], [7.591, 3.159, 23.808], [2.819, 4.314, 17.64], [5.419, 6.292, 17.86], [0.648, 6.693, 20.212], [9.939, 0.24, 11.314], [9.341, 4.308, 23.385], [2.249, 1.696, 18.332], [5.805, 5.261, 19.539], [2.337, 0.312, 21.8], [5.38, 0.46, 16.102], [0.614, 4.339, 19.228], [3.964, 2.772, 18.48], [2.341, 4.308, 23.386], [2.352, 5.59, 19.553], [5.843, 2.84, 21.99], [9.498, 5.486, 19.597], [4.091, 5.6, 23.752], [0.589, 1.722, 22.283], [4.105, 8.408, 23.812], [4.342, 7.917, 18.192], [7.454, 0.754, 16.668], [5.844, 4.31, 23.38], [7.598, 8.408, 23.81], [5.849, 8.092, 21.989], [9.018, 4.152, 15.25], [4.019, 4.233, 19.914], [9.342, 5.568, 21.805], [2.193, 0.269, 19.672], [9.624, 1.377, 18.031], [9.352, 9.561, 23.381], [9.352, 8.09, 21.997], [0.554, 1.346, 20.287], [5.429, 1.208, 18.076], [7.718, 4.378, 19.563], [0.604, 8.405, 23.818], [3.3, 6.543, 15.353], [0.493, 7.863, 17.457], [9.433, 0.56, 16.157], [7.594, 1.724, 22.279], [5.852, 9.558, 23.38], [7.507, 6.908, 20.04], [9.666, 6.564, 17.956], [5.846, 0.316, 21.798], [7.59, 5.601, 23.757], [7.599, 6.975, 22.285], [4.096, 0.349, 23.754], [2.34, 2.836, 22.0], [9.347, 0.315, 21.794], [2.335, 5.564, 21.802], [0.729, 9.57, 18.918], [3.849, 9.595, 19.298], [4.134, 6.788, 20.088], [5.056, 9.016, 16.587], [0.593, 5.597, 23.762], [2.35, 9.558, 23.386], [5.666, 3.78, 17.947], [9.341, 2.843, 21.992], [4.435, 8.118, 14.393], [0.485, 4.3, 15.229], [9.332, 8.021, 14.518], [6.975, 5.764, 15.069], [7.528, 2.556, 18.154], [8.307, 6.159, 15.041], [6.228, 0.986, 14.37], [6.215, 8.721, 19.152], [2.339, 1.825, 13.81], [0.872, 3.19, 17.316], [1.771, 5.828, 14.037], [3.781, 1.912, 16.149], [6.826, 4.4, 15.255], [4.576, 4.905, 15.933], [3.462, 10.23, 15.002], [3.58, 4.129, 14.017], [7.45, 8.184, 19.49], [5.905, 6.551, 14.999], [0.639, 7.34, 15.501], [8.53, 8.966, 19.399]]}, "structure_after_r2SCAN": {"cell_angstrom": [10.5, 10.5, 29.0], "elements": "Si O Si O O O O O O Si O O Si O O O Si O O O Si O O O Si O O O O O Si O Si Si Si Si Si Si O O O O O Si Si O O O Si O O Si O Si Si O O Si O Si O O O O Si O O O O O Si O O O O Hf O O O O Hf O O Hf O Hf Hf O O O O O Hf O Hf O Hf O Hf Hf Hf O Hf O Hf O Hf O Hf O O Hf O O Hf O Hf O O O O O O Hf Hf Hf Hf O O O O Hf O O O O O O O O O Hf O O Y O Y B Y O O O O Y Y O O Y O O B O O O", "tags": "11010110011110111000000011111010111100011100100100101001100110111001000112222112122212121111211211121212221122211211221112111221122222221111221211111111111111111111", "positions_angstrom": [[9.078, 1.672, 11.245], [5.381, 0.002, 11.436], [9.562, 9.841, 6.47], [0.319, 8.196, 11.121], [8.583, 8.67, 5.862], [0.477, 5.386, 10.435], [9.83, 3.102, 11.429], [3.155, 3.699, 8.025], [9.185, 4.072, 5.765], [2.824, 2.716, 12.789], [3.782, 0.523, 9.575], [2.031, 6.259, 17.641], [8.096, 8.163, 9.572], [2.905, 9.26, 7.757], [1.287, 10.198, 9.614], [5.832, 2.467, 10.226], [2.803, 9.747, 9.296], [1.441, 1.63, 7.46], [7.373, 2.01, 5.944], [2.531, 6.176, 7.475], [7.741, 3.559, 6.396], [5.068, 5.57, 7.754], [2.299, 7.861, 5.534], [6.284, 1.317, 8.216], [2.525, 0.429, 14.718], [1.316, 2.948, 9.746], [9.309, 9.21, 9.36], [3.798, 2.218, 11.617], [8.675, 10.058, 13.858], [8.574, 0.166, 7.486], [5.928, 9.014, 11.794], [7.752, 3.458, 8.052], [3.489, 7.067, 10.944], [7.056, 2.386, 9.134], [4.732, 1.296, 10.689], [7.781, 1.013, 13.838], [7.122, 0.737, 6.959], [2.515, 6.272, 5.857], [0.587, 4.054, 7.48], [2.785, 6.62, 12.328], [6.125, 8.812, 13.373], [3.568, 5.813, 9.867], [2.121, 0.061, 5.556], [1.067, 1.28, 5.892], [10.174, 6.66, 11.098], [4.037, 5.784, 5.38], [10.129, 0.573, 5.557], [9.034, 2.901, 17.233], [3.575, 5.255, 8.309], [0.416, 9.106, 6.981], [7.939, 1.613, 12.351], [7.108, 8.424, 6.56], [10.112, 6.293, 12.66], [5.492, 5.781, 6.194], [1.964, 9.177, 6.431], [7.15, 8.749, 10.755], [4.904, 7.704, 11.554], [1.657, 3.068, 8.197], [7.347, 8.009, 8.12], [0.665, 3.84, 10.915], [8.792, 6.814, 10.206], [6.373, 9.893, 6.401], [3.005, 8.407, 10.182], [1.672, 3.751, 12.181], [0.0, 9.62, 10.369], [0.985, 2.749, 5.182], [1.237, 5.369, 5.309], [8.361, 1.754, 9.812], [6.233, 7.219, 5.928], [6.572, 4.59, 5.868], [0.334, 4.105, 5.88], [9.55, 8.484, 16.152], [8.713, 1.937, 14.882], [2.122, 7.047, 21.381], [0.359, 2.114, 23.196], [3.871, 5.934, 21.667], [5.617, 4.527, 21.182], [1.012, 0.324, 15.405], [3.89, 0.452, 19.604], [7.376, -0.693, 23.132], [5.418, -0.947, 19.095], [3.867, 2.118, 23.194], [0.366, -0.695, 23.138], [3.865, 0.683, 21.669], [7.354, 0.047, 19.39], [0.371, 5.931, 21.674], [9.316, -0.837, 19.076], [7.363, 2.117, 23.192], [2.678, 3.458, 17.194], [5.328, 5.459, 17.317], [0.276, 5.783, 19.454], [10.016, 0.348, 11.317], [9.114, 3.266, 22.769], [2.113, 0.766, 17.783], [5.584, 4.332, 19.01], [2.11, -0.73, 21.184], [5.4, -0.278, 15.476], [0.522, 3.344, 18.863], [3.83, 1.828, 17.939], [2.113, 3.266, 22.769], [2.168, 4.643, 18.975], [5.615, 1.798, 21.374], [9.219, 4.333, 18.935], [3.864, 4.558, 23.135], [0.361, 0.68, 21.667], [3.878, 7.366, 23.196], [4.021, 6.954, 17.286], [7.356, -0.13, 16.149], [5.616, 3.268, 22.763], [7.371, 7.366, 23.194], [5.622, 7.05, 21.372], [8.971, 4.037, 15.537], [3.89, 3.22, 19.4], [9.114, 4.526, 21.188], [2.052, -0.692, 19.088], [9.463, 0.506, 17.602], [9.124, 8.519, 22.765], [9.125, 7.048, 21.38], [0.359, 0.33, 19.687], [5.295, 0.293, 17.515], [7.39, 3.341, 19.18], [0.376, 7.363, 23.201], [3.431, 6.116, 15.428], [0.099, 6.943, 17.3], [9.456, -0.141, 15.723], [7.367, 0.682, 21.663], [5.624, 8.516, 22.764], [7.366, 5.907, 19.428], [9.283, 5.379, 17.135], [5.619, -0.726, 21.182], [7.362, 4.559, 23.141], [7.371, 5.934, 21.668], [3.868, -0.693, 23.137], [2.112, 1.794, 21.384], [9.12, -0.727, 21.177], [2.108, 4.522, 21.186], [0.568, 8.619, 18.43], [3.646, 8.589, 18.553], [3.918, 5.789, 19.488], [4.948, 8.295, 16.024], [0.365, 4.555, 23.146], [2.123, 8.516, 22.769], [5.505, 2.891, 17.36], [9.113, 1.801, 21.375], [4.377, 7.486, 13.971], [0.386, 3.837, 15.187], [9.206, 7.612, 14.159], [6.897, 5.221, 14.507], [7.334, 1.575, 17.687], [8.157, 5.8, 14.575], [6.202, 1.001, 14.122], [6.193, 7.793, 18.55], [2.195, 1.391, 13.437], [0.752, 2.305, 16.959], [1.635, 5.384, 14.069], [3.699, 1.17, 15.668], [6.888, 3.937, 15.042], [4.686, 4.13, 15.598], [3.373, 9.611, 14.311], [3.364, 3.724, 13.901], [7.39, 7.157, 18.796], [5.754, 5.771, 14.126], [0.448, 6.711, 15.284], [8.599, 7.774, 18.565]]}, "run_times": ["melt and quench of 2 cells with the learned potential PET-MAD, 64 runs (164 atoms): 1,966 to 5,581 s each on 4 vCPUs (AMD EPYC, Intel Xeon).", "r²SCAN relaxation, 127 runs (164 atoms): 121 to 955 s each on 16 vCPUs (AMD EPYC, Intel Xeon).", "HSE06 single point, 4 runs (164 atoms): 541 to 671 s each on 16 vCPUs (AMD EPYC)."]}